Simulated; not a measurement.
{"formula": "BaMgGaSn2", "space_group": "I-4m2", "property": "Bader charges", "method": {"name": "r²SCAN, with Bader's analysis of the density", "program": "our DFT code", "known_error": "In our tests on over 100 crystals, our DFT code's and VASP's mean charges of an element differed by 0.01 e in the median, and by about 0.3 e at most, in perchlorates, where our DFT code's match a calculation with all the electrons."}, "notes": ["A Bader charge is not an oxidation state: in a salt it's usually smaller, and in an alloy it also counts how the atoms share the space.", "Our own script averages the atoms' charges, and gives any maximum of the density on a bond between two like atoms of a non-metal or metalloid to those atoms.", "Electrons between the atoms, as in an electride, count as an atom's unless the density has a maximum there.", "The values leave out spin–orbit coupling.", "The remaining notes are on the crystal's structure and ground state.", "r²SCAN puts grey tin, the reference for Sn, about 0.1 eV per atom too far below white tin, the metal (against the real difference in Mehl et al., arXiv:2010.07168). So a metal's formation energy can be about 0.1 eV too high for each Sn atom, as our fit to measured intermetallics also finds, with a wide scatter. That changes its energy above the hull only where elemental Sn is a competing phase."], "structure": {"cell": {"a": 4.77, "c": 12.584}, "sites": [["Ba", "2a", 0, 0, 0], ["Mg", "2c", 0, 0.5, 0.25], ["Ga", "2d", 0, 0.5, 0.75], ["Sn", "4e", 0, 0, 0.3793]], "relaxed_in": "r²SCAN", "starting_structure": "a calculated one from the Alexandria database"}, "values": {"mean_charges_e": {"Ba": 1.25, "Mg": 1.47, "Ga": -0.3, "Sn": -1.21}, "mean_basin_volumes_Å3": {"Ba": 29.6, "Mg": 8.2, "Ga": 25.8, "Sn": 39.8}}, "ground_state": {"method": "r²SCAN", "program": "our DFT code", "energy_above_hull_meV_per_atom": 64, "magnetic_order": "none"}, "run_times": {"this_property": ["Our DFT code, r²SCAN single point with Bader charges (5 atoms, 800 k-points): 18 s on 4 vCPUs (AMD EPYC)."]}}